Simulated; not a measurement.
{"formula": "PrMn2", "space_group": "P6_3/mmc", "property": "orbital make-up of the electronic states", "method": {"name": "r²SCAN, with Löwdin's projections of the states", "program": "our DFT code", "known_error": "In our tests on 61 crystals, our DFT code and VASP agreed within 0.05 eV on a centre and 1 point on a share nine times in ten, but another choice of orbitals often changes a share by 10 to 60% of itself, and typically moves a centre by 0.1 eV, or by 0.3 for an early metal's d and 0.7 for a metal's p."}, "notes": ["Our DFT code projects the states on free atoms' orbitals, made orthogonal by Löwdin's method, and our own script averages over energy, so counts and shares are approximate.", "A shell's centre is the mean energy of the middle 80% of its filled states, over all its element's atoms, and its marks are the means around their 10% and 90% points. Its count includes its share of the bonds, so a formally empty shell has one too.", "Energies are from the Fermi level, and states are counted down to −12 eV, or −17 for Pr 5d. A shell may have gaps between its marks, so its centre is a mean and needn't be a level. Weight in a distant band can pull a mark far out, and the centre too.", "Densities of states are of both spins, and are converged to about 5%, except beside narrow peaks and in dips. Those at the Fermi level are averaged over about 0.1 eV, so beside a steep edge they take in its tail.", "The rest of the states lies in shells that aren't named, such as most elements' outer s, or in no orbital, as between the atoms. Most metals' empty p shells aren't projected on, so their neighbours' counts and shares take in part of that weight.", "The d shell of Pr is wide enough to take in part of the neighbours' states, so its weight in the filled states and at the Fermi level can be too high.", "The remaining notes are on the crystal's structure and ground state.", "Pr is calculated as trivalent, with its 4f electrons held in the core, so their moment and levels are left out. Its PAW file is pslibrary's, regenerated with an added f projector that was set by agreement with VASP.", "A non-collinear magnetic order, of which none was calculated, may be lower.", "r²SCAN can give a metal moments that are too large, or that the real one lacks, and can choose the wrong order.", "r²SCAN's large moments on Mn made several metals' volumes over 5% too large in our tests."], "caution": "The crystal's structure or ground state is in some doubt; see the notes after the results.", "structure": {"cell": {"a": 5.704, "c": 9.28}, "sites": [["Pr", "4f", "1/3", "2/3", 0.0646], ["Mn", "2a", 0, 0, 0], ["Mn", "6h", 0.8359, 0.6718, 0.25]], "relaxed_in": "r²SCAN", "starting_structure": "a calculated one from the Materials Project"}, "values": {"filled_shells": {"Pr 5d": {"electrons_per_atom": 2.7, "centre_eV": -1.53, "lower_mark_eV": -4.0, "upper_mark_eV": -0.3}, "Mn 3d": {"electrons_per_atom": 5.4, "centre_eV": -3.35, "lower_mark_eV": -4.0, "upper_mark_eV": -1.4}}, "states_at_the_fermi_level_per_eV_per_atom": 0.63, "mean_states_per_eV_per_atom_in_ranges_from_the_fermi_level": {"−1.5 to 0 eV": 0.86, "−0.3 to 0 eV": 0.84, "0 to 0.3 eV": 0.76, "0 to 1.5 eV": 1.26}, "shares_at_the_fermi_level_percent": {"Pr 5d": 39, "Mn 3d": 36, "the rest": 25}, "states_at_the_fermi_level_per_eV_per_atom_of_its_element": {"Pr 5d": 0.75, "Mn 3d": 0.34}}, "ground_state": {"method": "r²SCAN", "program": "our DFT code", "energy_above_hull_meV_per_atom": 38, "magnetic_order_without_4f_moments": "ferrimagnetic", "kind_of_order_is_decided_in_this_method": false}, "notes_on_the_results": {"notes": ["Within 1.5 eV of the Fermi level the density of states, per eV and atom and averaged over about 0.1 eV, is highest (1.71) at +1.00 eV. Within 1.5 eV of the Fermi level it is lowest (0.49) at the lower end of that range.", "The remaining notes are on the crystal's structure and ground state.", "In its magnetic order, a distortion strains the crystal by up to 1.5% and shifts atoms by up to 0.09 Å, which is averaged out in the structure that is given."]}, "run_times": {"this_property": ["Our DFT code, r²SCAN single point with density of states (12 atoms, 196 k-points, 1,372-point k-mesh for the density of states, spin-polarised): 3.1 min on 16 vCPUs (AMD EPYC)."]}}